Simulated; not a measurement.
{"title": "A matched pair for the selective deposition of Ru: RuO₄, with BuPO₃H₂ as the inhibitor, on Cu(111) and on SiOCH", "precursor": "RuO₄ [ruthenium tetroxide]", "inhibitor": "BuPO₃H₂ [butylphosphonic acid]", "co-reactant": "H₂ [hydrogen]", "series": ["Selective deposition: each precursor, after BuPO₃H₂ [butylphosphonic acid], on two surfaces. The first is bare Cu(111), and the second is methylated amorphous SiO₂ (a model of SiOCH), with 2.8 Si–CH₃ and 1.4 OH per nm²", "Selective deposition: RuO₄ [ruthenium tetroxide], after each inhibitor, on two surfaces. The first is bare Cu(111), and the second is methylated amorphous SiO₂ (a model of SiOCH), with 2.8 Si–CH₃ and 1.4 OH per nm²"], "method": "Plane-wave PAW DFT, on periodic slabs. Learned potentials quenched any glass and proposed the poses and paths, and r²SCAN+rVV10 refined the lowest, so it gives the structures, bond lengths and charges. The other functionals' energies are single points on those structures, with hybrids only where the slab has a gap. A lower pose or path may exist, and only a few sorts of first reaction were searched. On a layer those were up to three sorts at what is left of the surface, and one attack on the inhibitor.", "known_errors": "Such calculations failed our test of whether they predict a measured selectivity. A kinetic rule, which we fixed beforehand, turned their energies into a call of growth on one surface, on the other, or with no selectivity. It was right for 22 of 50 published cases (44%), where always saying “no selectivity” is right for 25. Of the 25 selective cases it got 6 and had 3 backwards, and it called 9 of the other 25 selective. Where all the functionals agreed it was right for 19 of 38. On 24 further cases it got 11, as does that same guess. This tests the slabs, the energies and that rule together, and says nothing of any one energy's accuracy. The simpler comparisons of rates that are given here weren't tested themselves, and neither they nor the methods' agreement should be read as a forecast of whether or where a film grows. Each surface is one small, ideal patch, which is taken to stay as it is. A rate is that of the most reactive site that was found, however scarce, so a face with few such sites can seem as reactive as one with many. Steps, grain boundaries, dirt, later reactions, the precursor's decomposition in the gas and the growth of nuclei are left out, so a ratio of first steps' rates isn't a film's selectivity. This method's transition states missed our check against measurements: r²SCAN+rVV10 put 18 of 19, mostly of small molecules on silicon and metals, lower against the gas than experiments do, and was off by 0.38 eV on average (76% of their mean size, or 3.7 decades in a rate at 250 °C), and rev-vdW-DF2 by 0.30 eV (59%). A second check judged r²SCAN+rVV10's mean errors by pass marks that we fixed beforehand. Its measurements are mostly of small molecules, and its desorptions mostly of weakly bound ones, near 200 K. The 55 free-energy barriers to desorption from metals were 22% off, mostly too high, which passes, but is no better than guessing one value for all (rev-vdW-DF2 was 30% off, mostly too low, and misses). Without Au and Ag r²SCAN+rVV10's error is 32%, which would miss. The 31 on bare oxides and graphite were 18% off, which passes (rev-vdW-DF2 was 29% off, and misses). The 20 prefactors of desorption were 1.5 decades off, mostly too high, which only just passes, but is no better than guessing one value for all. The 16 free-energy barriers to a first reaction on metals were 26% off, mostly too low, which misses (rev-vdW-DF2 was 26% off, mostly too low, and misses). The 14 free-energy barriers to a layer's decomposition on metals were 51% off, mostly too high, which misses, and is no better than guessing one value for all (rev-vdW-DF2 was 50% off, and misses). The worst was four times too high, in a perfect layer that left its fragments no free site, and 3 more layers gave no value. The 10 chances that a precursor reacts at a collision were 4.2 decades off, too high in 8, which misses, and is no better than guessing one value for all (rev-vdW-DF2 was 4.0 decades off, too high in 8, and misses). About half of those references are our estimates from the dose that saturates a face, whereas the calculation is for its best site. The 12 chances that H₂ or CH₄ reacts at a collision with a metal were 1.6 decades off, too high in 12, which passes (rev-vdW-DF2 was 1.0 decades off, too high in 10, and passes). The 43 full layers' densities were 27% off, which misses. On metals the outcome was right for 42 of 43 molecules that react on heating, and 18 of 27 that leave whole, which misses. Another 5 of its slowest cases hadn't ended. No rate was checked for a precursor of Mo, Ru or Hf, on a native oxide, or for any precursor on a layer. The SiOCH slab may not be in its lowest form. ", "definitions": "Energies are electronic ones, in eV, with no zero-point term. A binding energy, a top and a reaction energy count from the surface and the molecule apart, and are negative where they lie lower. A reaction's top is its highest saddle, or what stands in for one, and its products may lie higher still. Its barrier is that top above the whole molecule's bound state, as it's given. No barrier was searched between that state and the gas or a path's start, so the desorption barrier is taken as the binding's size. A reaction's values are those of the site where its path was followed, and its product may lie lower at another. A table of the fastest reaction's rates takes each method's own fastest at each temperature. But on a layer each reaction's way in from the gas was followed too, and gives the top where it's the harder step. A layer's loss counts from the intact layer, with any co-reactant apart. It's that of one of the better-held molecules, so a weaker one may go sooner, and the last ones later. A method that has no value for it is given r²SCAN+rVV10's in the fates. Those and the uptakes are a freshly dosed layer's, before any co-reactant. A star marks what is bound to the surface, and ·H a molecule or ligand that has taken up a hydrogen.", "rates": {"about": "Rates are by transition-state theory, from each named method's energies on r²SCAN+rVV10's structures, with a value for each temperature. The spread is the range of the methods' logarithms. rev-vdW-DF2 and optB88-vdW are close kin, so their agreement shows little. Gases are ideal, with their translation, rigid rotation, symmetry number and spin. Calculated vibrations are r²SCAN+rVV10's harmonic ones, of the whole molecule and of the surface's light atoms that it engages. A small imaginary one counts as real, and any under 50 cm⁻¹ is raised to that. Vibrations from the clean face are r²SCAN+rVV10's harmonic ones for the same sort of state without the inhibitor, so they leave out any entropy that crowding takes. Estimated vibrations come from a rule of ours, which turns a gas's rigid motions into soft vibrations and is fitted to calculated ones, so their prefactors are only typical ones. On 919 calculated states, most of them outside that fit, it misses the free energy's thermal part by 12% on average (about 13-fold in a rate at 280 °C), and by far more with bulky ligands, so it's shifted to match a like calculated state where there is one. Every site is taken to cover 0.2 nm², to match the calculated one, to ignore its neighbours and to trap each molecule that strikes it while it's empty. Desorption follows from that by detailed balance. “At once” marks a constant over kT/h, about 10¹³ s⁻¹, where this theory fails and no spread is given. A reaction's rate is how fast an unreacted site is converted for good, if that were its only reaction. A product can fall back until its by-product leaves, or until a further step uses it up, which is assumed to take a second. Only the time that a site spends unreacted is counted, unless a reaction's note says otherwise, so a rate can exceed that step's. A layer's group that leaves as a molecule counts as lost only once it's in the gas. An H atom that splits off an arriving molecule on a metal is assumed not to return. The rate includes the wait for a molecule, so it can't exceed the collisions, and methods that all reach that limit may still differ on the barrier. Tunnelling, other conformers and a weakly bound molecule's free gliding are left out, so the spread isn't the whole error. These are single steps on an ideal face, and not rates of growth.", "celsius": [150, 250, 350], "pressures_Pa": {"precursor": 10, "inhibitor": 100, "co-reactant": 100}}, "surfaces": {"Cu(111)": {"is": "bare Cu(111)", "work_function_eV": {"r²SCAN+rVV10": 4.93}}, "SiOCH": {"is": "methylated amorphous SiO₂ (a model of SiOCH), with 2.8 Si–CH₃ and 1.4 OH per nm²", "note": "This is one patch of 1.5 nm² of one glass, whose sites differ from each other and from other patches'. It has strained small rings, and hollows about 5 Å deep. Its methyls are all on top, where a real low-k film also has them inside, and often pores.", "slab's_band_edges_from_the_vacuum_eV": {"r²SCAN+rVV10": {"highest_filled": -7.73, "lowest_empty": -1.43}, "HSE06-D3(BJ)": {"highest_filled": -8.57, "lowest_empty": -1.24}}}}, "precursor_on_the_clean_surfaces": {"Cu(111)": {"cell": "0.88 nm², 64 atoms before the gas, 4×4 k-points and 540 eV", "whole_molecule": {"held_by": "9 bonds between its O and the face's Cu and 1 bond between its Ru and the face's Cu", "shortest_distances_Å": {"its O to the face's Cu": 1.97, "its Ru to the face's Cu": 2.66}, "its_most_stretched_bond": "Ru–O, by 14%", "bader_charge_of_the_bound_molecule_e": -1.94, "binding_energy_eV": {"r²SCAN+rVV10": -3.62, "rev-vdW-DF2": -2.58, "optB88-vdW": -2.7, "spread": "1.04 eV (29%)"}, "vibrations": "calculated", "desorption": {"log10_prefactor_per_second_at_250_C": 16.9, "log10_rate_constant_per_second": {"r²SCAN+rVV10": [-25.5, -17.4, -11.9], "rev-vdW-DF2": [-13.1, -7.3, -3.5], "optB88-vdW": [-14.5, -8.4, -4.4], "spread": [12.4, 10.1, 8.4]}}}, "fastest_reaction_by_r²SCAN+rVV10_at_250_C": {"equation": "RuO₄ → RuO₃* + O*", "doubts": ["Some of these results are doubtful; see the notes after them."], "sort": "scission of its Ru–O bond", "lengths_at_its_top_Å": {"Ru–O, parting": 2.71}, "bader_charge_of_the_gas's_atoms_at_its_end_e": -2.28, "reaction_energy_eV": {"r²SCAN+rVV10": -3.31, "rev-vdW-DF2": -2.19, "optB88-vdW": -2.28, "spread": "1.12 eV (34%)"}, "vibrations": "calculated", "log10_prefactor_per_second_at_250_C": 13.0, "notes_on_the_results": {"doubts": ["By r²SCAN+rVV10 at 250 °C its product mostly falls back, so its rate rests on the assumed further step, and would be higher if that is quicker, as when its parts move apart on the metal or one of them desorbs.", "One of its bonds parts where no saddle was located, so its saddle is that of another stage.", "Its reaction energy is that of a lower form of the product, to which no way was calculated."]}}}, "SiOCH": {"cell": "1.45 nm², 109 atoms before the gas, 1×1 k-points and 540 eV", "doubts": ["Some of these results are doubtful; see the notes after them."], "whole_molecule": {"held_by": "1 hydrogen bond between its O and the face's H", "shortest_distances_Å": {"its O to the face's H": 2.04}, "bader_charge_of_the_bound_molecule_e": -0.03, "binding_energy_eV": {"r²SCAN+rVV10": -0.6, "rev-vdW-DF2": -0.48, "optB88-vdW": -0.69, "HSE06-D3(BJ)": -0.7, "ωB97M-V": -0.58, "spread": "0.22 eV (37%)"}, "vibrations": "calculated", "desorption": {"log10_prefactor_per_second_at_250_C": 15.4, "log10_rate_constant_per_second": {"r²SCAN+rVV10": [9.5, 10.7, 11.4], "rev-vdW-DF2": [11.0, 11.9, 12.5], "optB88-vdW": [8.5, 9.8, 10.7], "HSE06-D3(BJ)": [8.4, 9.8, 10.6], "ωB97M-V": [9.8, 10.9, 11.6], "spread": [2.6, 2.1, 1.9]}}}, "fastest_reaction_by_r²SCAN+rVV10_at_250_C": {"equation": "C–H* + RuO₄ → C–(RuO₄·H)*", "doubts": ["Some of these results are doubtful; see the notes after them."], "sort": "addition of the face's C–H to two of its oxo ligands", "lengths_at_its_top_Å": {"C–H, parting": 1.49, "H–O, forming": 1.12, "O–C, forming": 2.27}, "bader_charge_of_the_gas's_atoms_at_its_end_e": -1.21, "reaction_energy_eV": {"r²SCAN+rVV10": -1.36, "rev-vdW-DF2": -1.07, "optB88-vdW": -1.23, "HSE06-D3(BJ)": -2.16, "ωB97M-V": -2.54, "spread": "1.47 eV (108%)"}, "vibrations": "calculated", "log10_prefactor_per_second_at_250_C": 11.5, "notes_on_the_results": {"doubts": ["Its reaction energy is that of a lower form of the product, to which no way was calculated."]}}, "other_reactions": [{"equation": "O–H* + RuO₄ → O–RuO₃(OH)*", "r²SCAN+rVV10": {"reaction_energy_eV": 0.54}, "notes_on_the_results": {"doubts": ["At 250 °C its product mostly falls back."]}}], "notes_on_the_results": {"doubts": ["The search for poses also met a reacted state at about -1.7 eV in r²SCAN+rVV10, below the bound molecule and every product on the surface that is given. No path to it is given, so the molecule may be held more firmly than these values and rates suggest."]}}}, "inhibitor_on_the_clean_surfaces": {"Cu(111)": {"cell": "1.48 nm², 108 atoms before the gas, 3×3 k-points and 540 eV", "whole_molecule": {"held_by": "1 bond between its O and the face's Cu", "shortest_distances_Å": {"its O to the face's Cu": 2.03}, "bader_charge_of_the_bound_molecule_e": -0.06, "binding_energy_eV": {"r²SCAN+rVV10": -1.35, "rev-vdW-DF2": -1.03, "optB88-vdW": -1.18, "spread": "0.32 eV (24%)"}, "vibrations": "calculated", "desorption": {"log10_prefactor_per_second_at_250_C": 18.6, "log10_rate_constant_per_second": {"r²SCAN+rVV10": [3.2, 6.1, 8.1], "rev-vdW-DF2": [7.0, 9.2, 10.7], "optB88-vdW": [5.2, 7.8, 9.5], "spread": [3.8, 3.1, 2.6]}}}, "fastest_reaction_by_r²SCAN+rVV10_at_250_C": {"equation": "BuPO₃H₂ → O₂P(OH)Bu* + H*, by O–H scission", "doubts": ["Some of these results are doubtful; see the notes after them."], "sort": "scission of its O–H bond", "lengths_at_its_top_Å": {"O–H, parting": 1.41}, "bader_charge_of_the_gas's_atoms_at_its_end_e": -0.98, "vibrations": "calculated", "log10_prefactor_per_second_at_250_C": 13.1, "notes_on_the_results": {"doubts": ["By r²SCAN+rVV10 at 250 °C its H could return within a second, so its rate holds only if that H is carried off.", "Its reaction energy is that of a lower form of the product, to which no way was calculated."]}}, "other_reactions": [{"equation": "BuPO₃H₂ → C₄H₁₀O₃P* + H*, by C–H scission", "doubts": ["Some of these results are doubtful; see the notes after them."], "notes_on_the_results": {"doubts": ["Its reaction energy is that of a lower form of the product, to which no way was calculated."]}}]}, "SiOCH": {"cell": "1.45 nm², 109 atoms before the gas, 1×1 k-points and 540 eV", "whole_molecule": {"held_by": "1 hydrogen bond between its O and the face's H and 2 hydrogen bonds between its H and the face's O", "shortest_distances_Å": {"its O to the face's H": 1.67, "its H to the face's O": 1.85}, "bader_charge_of_the_bound_molecule_e": 0.0, "binding_energy_eV": {"r²SCAN+rVV10": -1.29, "rev-vdW-DF2": -1.19, "optB88-vdW": -1.42, "HSE06-D3(BJ)": -1.35, "ωB97M-V": -1.29, "spread": "0.23 eV (18%)"}, "vibrations": "calculated", "desorption": {"log10_prefactor_per_second_at_250_C": 19.5, "log10_rate_constant_per_second": {"r²SCAN+rVV10": [5.1, 7.9, 9.7], "rev-vdW-DF2": [6.4, 8.9, 10.6], "optB88-vdW": [3.6, 6.6, 8.7], "HSE06-D3(BJ)": [4.4, 7.3, 9.3], "ωB97M-V": [5.1, 7.9, 9.7], "spread": [2.3, 1.9]}}}, "fastest_reaction_by_r²SCAN+rVV10_at_250_C": {"equation": "OH* + BuPO₃H₂ → O₂P(OH)Bu* + H₂O", "sort": "condensation of its O–H with the face's O–H group", "lengths_at_its_top_Å": {"O–H, parting": 1.62, "Si–O, parting": 2.16, "H–O, forming": 1.0, "Si–O, forming": 1.68}, "reaction_energy_with_the_by_product_in_the_gas_eV": {"r²SCAN+rVV10": -0.32, "rev-vdW-DF2": -0.29, "optB88-vdW": -0.45, "HSE06-D3(BJ)": -0.42, "ωB97M-V": -0.37, "spread": "0.16 eV (50%)"}, "the_same_with_the_product_settled_to_a_lower_form_which_the_rates_do_not_use_eV": {"r²SCAN+rVV10": -0.58, "rev-vdW-DF2": -0.48, "optB88-vdW": -0.74, "HSE06-D3(BJ)": -0.67, "ωB97M-V": -0.69, "spread": "0.26 eV (45%)"}, "desorption_barrier_of_the_by_product_eV": {"r²SCAN+rVV10": 0.53, "rev-vdW-DF2": 0.46, "optB88-vdW": 0.53, "HSE06-D3(BJ)": 0.48, "ωB97M-V": 0.5, "spread": "0.07 eV (13%)"}, "vibrations": "calculated", "log10_prefactor_per_second_at_250_C": 11.7}, "other_reactions": [{"equation": "BuPO₃H₂ → O₂P(OH)Bu* + H*, by O–H scission, opening one of the face's Si–O bonds", "notes_on_the_results": {"doubts": ["At 250 °C its product mostly falls back.", "A path with a saddle 0.29 eV lower was passed over, for its poorer product or its other stages."]}}]}}, "inhibitor_layers": {"Cu(111)": {"form": "a layer of PC₄H₁₀O₃ from BuPO₃H₂, held by O–Cu bonds (BuPO₃H₂ → PC₄H₁₀O₃* + ½ H₂)", "molecules_in_the_cell": 8, "molecules_per_nm2": 5.4, "height_Å": 8.6, "bonds_to_the_face": {"O–Cu": {"for_each_molecule": 2.2, "mean_Å": 2.08}}, "share_of_the_face_hidden_from_above": 1.0, "widest_opening_from_above_Å": 0.0, "widest_opening_with_one_missing_Å": 1.6, "energy_of_adding_the_first_eV": {"r²SCAN+rVV10": -1.5, "rev-vdW-DF2": -1.01, "optB88-vdW": -1.19, "spread": "0.49 eV (33%)"}, "loss_by_heat": {"equation": "C₄H₁₀O₃P* → C₄H₁₀O₂P* + O*", "doubts": ["An acid's layer on a metal may also decompose by C–H scission, which wasn't searched, and so may go far sooner than this.", "Some of these results are doubtful; see the notes after them."], "reaction_energy_eV": {"r²SCAN+rVV10": 2.04, "rev-vdW-DF2": 2.04, "optB88-vdW": 2.11, "spread": "0.07 eV (3%)"}, "vibrations": "calculated and estimated", "log10_rate_of_crossing_its_top_per_molecule_per_second": {"r²SCAN+rVV10": [-14.3, -9.1, -5.5], "rev-vdW-DF2": [-13.3, -8.2, -4.8], "optB88-vdW": [-14.3, -9.1, -5.5], "spread": [1.0, 0.9, 0.7]}, "notes_on_the_results": {"doubts": ["By r²SCAN+rVV10 at 250 °C its product mostly falls back, so its rate of crossing is an upper limit on its decomposing by this path.", "In C₄H₁₀O₃P* → C₄H₁₀O₂P* + O* nothing was followed to the gas. Its products lie where the path ended, which may be far above their lowest places. So the molecule may decompose nearly as fast as it crosses that top.", "At the top of C₄H₁₀O₃P* → C₄H₉* + HO₃P* one of the face's Cu atoms is pulled 2.8 Å out of it. The top's energy includes that, so it isn't the reaction's on a flat face."]}}, "loss_by_H₂": {"equation": "C₄H₁₀O₃P* + H₂ → BuPO₃H₂ + H*", "doubts": ["Some of these results are doubtful; see the notes after them."], "reaction_energy_with_the_by_product_in_the_gas_eV": {"r²SCAN+rVV10": 1.64, "rev-vdW-DF2": 1.25, "optB88-vdW": 1.69, "spread": "0.44 eV (27%)"}, "vibrations": "calculated", "log10_rate_per_molecule_per_second": {"r²SCAN+rVV10": [-8.5, -5.8, -4.2], "rev-vdW-DF2": [-8.8, -6.4, -4.7], "optB88-vdW": [-9.3, -6.5, -4.8], "spread": [0.8, 0.7, 0.6]}, "notes_on_the_results": {"doubts": ["Its saddle is very loose, or another motion's.", "This is of H₂'s binding. The face has rearranged under the bound molecule, in that 3 of its Cu–O bonds parted. The binding includes that, and no barrier to it was searched for.", "The layer is crowded, in that its weakest molecule gains 0.6 eV less than a lone one in r²SCAN+rVV10. Any one molecule's loss can relieve that, so a fast loss may only thin the layer."]}}}, "SiOCH": {"form": "a layer of PC₄H₁₀O₃ from BuPO₃H₂, held by O–Si bonds, in place of some of the face's OH (BuPO₃H₂ + OH* → PC₄H₁₀O₃* + H₂O)", "doubts": ["Some of these results are doubtful; see the notes after them."], "molecules_in_the_cell": 1, "molecules_per_nm2": 0.7, "height_Å": 2.3, "bonds_to_the_face": {"O–Si": {"for_each_molecule": 1.0, "mean_Å": 1.64}}, "share_of_the_face_hidden_from_above": 0.27, "widest_opening_from_above_Å": 8.3, "face's_protons_left_in_the_cell": {"O–H": 1}, "energy_of_adding_the_first_eV": {"r²SCAN+rVV10": -0.58, "rev-vdW-DF2": -0.48, "optB88-vdW": -0.73, "HSE06-D3(BJ)": -0.67, "ωB97M-V": -0.69, "spread": "0.25 eV (43%)"}, "loss_by_H₂": {"equation": "C₄H₁₀O₃P* + H₂ → BuPO₃H₂ + H*", "reaction_energy_with_the_by_product_in_the_gas_eV": {"r²SCAN+rVV10": 1.68, "rev-vdW-DF2": 1.48, "optB88-vdW": 1.78, "HSE06-D3(BJ)": 1.64, "ωB97M-V": 1.73, "spread": "0.30 eV (18%)"}, "vibrations": "calculated", "log10_rate_per_molecule_per_second": {"r²SCAN+rVV10": [-16.1, -12.4, -9.9], "rev-vdW-DF2": [-15.3, -11.8, -9.4], "optB88-vdW": [-17.2, -13.3, -10.7], "HSE06-D3(BJ)": [-16.0, -12.4, -9.9], "ωB97M-V": [-18.9, -14.7, -11.9], "spread": [3.6, 2.9, 2.5]}}, "notes_on_the_results": {"doubts": ["The layer that we call full hides 27% of the face, not counting the face's own groups, and has an opening 8.3 Å wide. Molecules in another form might fill that."]}}}, "precursor_on_a_full_layer": {"Cu(111)": {"cell": "1.48 nm², with 252 atoms in the slab and its layer, 2×2 k-points and a cutoff of 540 eV", "doubts": ["Some of these results are doubtful; see the notes after them."], "whole_molecule": {"held_by": "the charge that it has traded with the surface, with no bond or hydrogen bond, going by distances", "shortest_distances_Å": {"its Ru to an inhibitor's H": 2.94}, "height_of_its_Ru_above_the_undisturbed_layer's_highest_heavy_atom_Å": 0.8, "bader_charge_of_the_bound_molecule_e": -0.46, "binding_energy_eV": {"r²SCAN+rVV10": -0.69, "rev-vdW-DF2": -0.39, "optB88-vdW": -0.55, "spread": "0.30 eV (43%)"}, "vibrations": "estimated", "desorption": {"log10_prefactor_per_second_at_250_C": 15.4, "log10_rate_constant_per_second": {"r²SCAN+rVV10": [8.5, 9.8, 10.7], "rev-vdW-DF2": [12.1, 12.8, "at once"], "optB88-vdW": [10.1, 11.1, 11.8], "spread": [3.6, 3.0, null]}}}, "fastest_reaction_by_r²SCAN+rVV10_at_250_C": {"equation": "[C₄H₉O₃P]H* + RuO₄ → [C₄H₉O₃P]ORuO₂(OH)*, where the inhibitor's group is in square brackets", "sort": "an attack at a C–H bond of the inhibitor's, whose carbon is bonded to C", "lengths_at_its_top_Å": {"C–H, parting": 1.43, "H–O, forming": 1.15, "C–O, forming": 2.42}, "reaction_energy_eV": {"r²SCAN+rVV10": -1.59, "rev-vdW-DF2": -1.14, "optB88-vdW": -1.28, "spread": "0.45 eV (28%)"}, "vibrations": "estimated", "log10_prefactor_per_second_at_250_C": 11.6}, "notes_on_the_results": {"doubts": ["The bound precursor is partly or wholly an ion, with no bond to the face or the layer. Such ions repel, so this binding holds only for about one to a cell, and doesn't show that they would fill the sites. No hybrid checked that transfer of charge, which semilocal functionals tend to overstate."]}}, "SiOCH": {"cell": "1.45 nm², with 125 atoms in the slab and its layer, 1×1 k-points and a cutoff of 540 eV", "not_searched": ["The clean face's reaction O–H* + RuO₄ → O–RuO₃(OH)* wasn't searched here."], "whole_molecule": {"held_by": "hydrogen bonding of its O to an inhibitor's H", "shortest_distances_Å": {"its O to an inhibitor's H": 2.05}, "height_of_its_Ru_above_the_undisturbed_layer's_highest_heavy_atom_Å": 0.1, "bader_charge_of_the_bound_molecule_e": -0.03, "binding_energy_eV": {"r²SCAN+rVV10": -0.43, "rev-vdW-DF2": -0.32, "optB88-vdW": -0.48, "HSE06-D3(BJ)": -0.48, "ωB97M-V": -0.4, "spread": "0.16 eV (37%)"}, "vibrations": "estimated", "desorption": {"log10_prefactor_per_second_at_250_C": 15.4, "log10_rate_constant_per_second": {"r²SCAN+rVV10": [11.6, 12.4, 12.8], "rev-vdW-DF2": [12.9, "at once", "at once"], "optB88-vdW": [11.0, 11.8, 12.4], "HSE06-D3(BJ)": [11.1, 11.9, 12.4], "ωB97M-V": [12.0, 12.6, 13.1], "spread": [1.9, null, null]}}}, "fastest_reaction_by_r²SCAN+rVV10_at_250_C": {"equation": "[C₄H₉O₃P]H* + RuO₄ → [C₄H₉O₃P]ORuO₂(OH)*, where the inhibitor's group is in square brackets", "sort": "an attack at a C–H bond of the inhibitor's, whose carbon is bonded to C", "lengths_at_its_top_Å": {"C–H, parting": 1.39, "H–O, forming": 1.19, "C–O, forming": 2.51}, "reaction_energy_eV": {"r²SCAN+rVV10": -1.52, "rev-vdW-DF2": -1.17, "optB88-vdW": -1.3, "HSE06-D3(BJ)": -2.26, "ωB97M-V": -2.71, "spread": "1.54 eV (101%)"}, "vibrations": "calculated and estimated", "log10_prefactor_per_second_at_250_C": 12.4}, "other_reactions": [{"equation": "C–H* + RuO₄ → C–(RuO₄·H)*", "r²SCAN+rVV10": {"reaction_energy_eV": -0.91}}]}}, "precursor_on_a_layer_with_one_molecule_missing": {"Cu(111)": {"cell": "1.48 nm², with 234 atoms in the slab and its layer, 2×2 k-points and a cutoff of 540 eV", "doubts": ["Some of these results are doubtful; see the notes after them."], "whole_molecule": {"held_by": "the charge that it has traded with the surface, with no bond or hydrogen bond, going by distances", "shortest_distances_Å": {"its O to an inhibitor's H": 2.4}, "height_of_its_Ru_above_the_undisturbed_layer's_highest_heavy_atom_Å": 0.9, "bader_charge_of_the_bound_molecule_e": -0.46, "binding_energy_eV": {"r²SCAN+rVV10": -0.88, "rev-vdW-DF2": -0.64, "optB88-vdW": -0.79, "spread": "0.24 eV (27%)"}, "vibrations": "estimated", "desorption": {"log10_prefactor_per_second_at_250_C": 15.4, "log10_rate_constant_per_second": {"r²SCAN+rVV10": [6.3, 8.0, 9.2], "rev-vdW-DF2": [9.2, 10.4, 11.2], "optB88-vdW": [7.3, 8.9, 9.9], "spread": [2.9, 2.4, 2.0]}}}, "notes_on_the_results": {"doubts": ["The whole precursor binds more strongly once it has entered between the inhibitors, which is listed as a reaction.", "The bound precursor is partly or wholly an ion, with no bond to the face or the layer. Such ions repel, so this binding holds only for about one to a cell, and doesn't show that they would fill the sites. No hybrid checked that transfer of charge, which semilocal functionals tend to overstate.", "The search met a form of the layer that lies 0.76 eV below the one that it was given, and its energies count from that."]}}, "SiOCH": "The cell holds one molecule, so this is the clean surface."}, "comparison": {"about": "These are calculated steps on ideal slabs, and no forecast of whether or where a film grows, even where the methods agree. A rule that we built on such steps called 22 of 50 published cases of selective deposition rightly (44%), where always saying “no selectivity” gets 25. What follows comes from the same states as the rates above. The precursor's uptake is how often an empty site gains it for at least a second. Where the bound molecule stays that long, every collision is assumed to count, less any that a calculated saddle before that state turns back. Otherwise it's the collisions times the chance of its likeliest reaction that leaves its central atom there. It has a range where a product can fall back or carry that atom off, or where the whole molecule, if it ignored its neighbours, would fill most sites but leaves within a second, as the further step that uses that state up takes a second or no time. Where r²SCAN+rVV10 has a by-product leave within that second, its calculated exit is the further step, and gives no range. By our own criterion the inhibitor stays where a lone molecule takes the layer's form within 100 s at 100 Pa, and then can't return to the gas within a second. A form that loses an H to a metal, or an acidic one to a bare metallic nitride's N or a metal's adsorbed O (whose hop to the metal is assumed), stays instead unless it's over 0.2 eV uphill in free energy, with that H adsorbed or gone as H₂ at 0.1 Pa, and always where we lack the H's energy. The layer is then taken to be complete, unless heat removes one of its molecules, or takes one over the top of a scission on a metal (other than a β hydrogen's), within a second, which may only thin it, and the precursor then has no rate. Nor has it where a form that wouldn't last crosses such a top, or loses one of two fragments other than H, sooner than it returns to the gas. Otherwise, where no form stays the surface is taken to be clean, though a few molecules may still break there, and where only another form does, whose layer wasn't calculated, the precursor has no rate. A layer is full by our own cut-off on what a further molecule gains, and a missing molecule's site is as it was before the inhibitor came. Further bonds, cross-links and reactions of a molecule's leftover ligands are left out, and only a few sorts of loss were searched. A form that has given off a by-product is assumed not to return, though on a hydroxylated oxide it might, by taking a neighbouring OH's proton.", "the_inhibitor's_fate": {"Cu(111)": {"note": "These leave out a possible way of decomposing, which wasn't searched.", "r²SCAN+rVV10": ["stays", "stays", "stays"], "rev-vdW-DF2": ["stays but may not fill its layer", "stays but may not fill its layer", "stays but may not fill its layer"], "optB88-vdW": ["stays", "stays", "stays but may not fill its layer"]}, "SiOCH": {"note": "These leave out its decomposition, which has no calculated rate.", "r²SCAN+rVV10": ["stays", "stays", "stays"], "rev-vdW-DF2": ["stays", "stays", "stays"], "optB88-vdW": ["stays", "stays", "stays"], "HSE06-D3(BJ)": ["stays", "stays", "stays"], "ωB97M-V": ["stays", "stays", "stays"]}}, "log10_of_the_precursor's_uptake_on_Cu(111)_over_that_on_SiOCH": {"without the inhibitor": {"r²SCAN+rVV10": [13.2, 11.5, 10.2], "rev-vdW-DF2": [13.8, 11.9, 10.6], "optB88-vdW": [12.0, 10.5, 9.5], "spread": [1.8, 1.4, 1.1]}}, "at_250_C": {"the inhibitor": "By r²SCAN+rVV10, on Cu(111) the inhibitor stays, and on SiOCH it stays. On Cu(111) the layer's form lasts only if the H that it loses is carried off. On Cu(111) the layer may decompose far sooner than calculated, by a scission that wasn't searched. On SiOCH the layer that we call full hides only 27% of the face, not counting any groups of the face's own. On SiOCH no rate is given for the layer's loss by heat.", "without the inhibitor": "By r²SCAN+rVV10, on Cu(111) the precursor binds by 3.6 eV and stays, and is assumed to be taken up at every collision, which is an upper limit, as any barrier on its way in is left out. On SiOCH the precursor is taken up by reacting (C–H* + RuO₄ → C–(RuO₄·H)*), at about 10^-7 s⁻¹. On SiOCH a reaction whose path wasn't found could be faster. Its calculated uptake is at least tenfold faster on Cu(111) by all 3 methods."}}, "run_times": {"about": "Measured hours of all the calculations that this pair draws on, most of which other records share. A card is a GPU.", "programs": ["dft", "dft", "PET-MAD-S 1.6.0", "dft-python", "simple-dftd3 1.7"], "r²SCAN+rVV10": {"core_hours": 2596.56}, "rev-vdW-DF2": {"core_hours": 325.83}, "optB88-vdW": {"core_hours": 405.03}, "HSE06-D3(BJ)": {"core_hours": 1.52, "card_hours": 0.19}, "ωB97M-V": {"core_hours": 2.46, "card_hours": 0.38}, "searches, and other runs": {"core_hours": 985.25, "card_hours": 0.28}}}